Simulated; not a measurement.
{"formula": "BiCuZrS4", "space_group": "Imma", "property": "elastic stiffness", "method": {"name": "r²SCAN, from the stresses under strains of about 1% with the atoms relaxed, at 0 K", "program": "dft", "known_error": "In our tests of r²SCAN on semiconductors and insulators without moments, the bulk modulus was typically 6% from the measured one (167 crystals), and the shear modulus 4%, mostly too high (57)."}, "notes": ["The constants are the independent ones, in Voigt's notation, with x along a and y in the plane of a and b.", "The first three moduli are a polycrystal's, as Hill's means of Reuss's and Voigt's bounds, and they give the sound speeds and the Debye temperature. The hydrostatic bulk modulus is a single crystal's, in the limit of zero pressure. The minimum conductivity is Cahill's estimate of what vibrations alone would carry in the same solid fully disordered, at high temperature, and isn't the crystal's.", "An elastically stable crystal can still have unstable vibrations.", "The values leave out spin–orbit coupling.", "The remaining notes are on the crystal's structure and ground state.", "r²SCAN puts Cu's and Ag's filled d levels too high, so such a compound's gap is typically 0.6 to 1.1 eV too narrow, and can close."], "structure": {"cell": {"a": 7.525, "b": 7.606, "c": 10.916}, "sites": [["Bi", "4a", 0, 0, 0], ["Cu", "4e", 0, 0.25, 0.6227], ["Zr", "4c", 0.25, 0.25, 0.25], ["S", "8h", 0, 0.0115, 0.2551], ["S", "8i", 0.2327, 0.25, 0.4845]], "relaxed_in": "r²SCAN", "starting_structure": "a calculated one from the Alexandria database"}, "values": {"bulk_modulus_GPa": 70.6, "shear_modulus_GPa": 32.5, "young_modulus_GPa": 84.4, "poisson_ratio": 0.3, "elastically_stable": true, "elastic_constants_GPa": {"C11": 123, "C12": 42.0, "C13": 48.2, "C22": 101, "C23": 56.9, "C33": 120, "C44": 36.6, "C55": 38.2, "C66": 25.0}, "density_g_per_cm3": 5.23, "hydrostatic_bulk_modulus_GPa": 70.3, "bulk_modulus_bounds_GPa": [70.3, 70.9], "shear_modulus_bounds_GPa": [31.8, 33.1], "universal_anisotropy_index": 0.21, "bulk_over_shear_modulus": 2.17, "young_moduli_along_x_y_z_GPa": [98.9, 70.6, 81.9], "linear_compressibilities_along_x_y_z_per_TPa": [4.67, 5.87, 3.68], "longitudinal_sound_speed_km_per_s": 4.67, "transverse_sound_speed_km_per_s": 2.49, "mean_sound_speed_km_per_s": 2.78, "debye_temperature_K": 294, "minimum_lattice_thermal_conductivity_W_per_m_K": 0.68}, "ground_state": {"method": "r²SCAN", "program": "dft", "energy_above_hull_meV_per_atom": 17, "magnetic_order": "none"}, "run_times": {"this_property": ["r²SCAN relaxation in a fixed cell for the elastic constants, 7 runs (14 atoms, 200 k-points): from 10 s (1 step) to 81 s (4 steps) on 16 vCPUs (AMD EPYC), summing to 3.6 min.", "r²SCAN single point for the elastic constants (14 atoms, 200 k-points): 26 s on 4 vCPUs (AMD EPYC).", "Together these used 60 vCPU-minutes."]}}